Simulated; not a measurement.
{"formula": "VSi2", "space_group": "P6_222", "property": "orbital make-up of the electronic states", "method": {"name": "r²SCAN, with Löwdin's projections of the states", "program": "our DFT code", "known_error": "In our tests on 61 crystals, our DFT code and VASP agreed within 0.05 eV on a centre and 1 point on a share nine times in ten, but another choice of orbitals often changes a share by 10 to 60% of itself, and typically moves a centre by 0.1 eV, or by 0.3 for an early metal's d and 0.7 for a metal's p."}, "notes": ["Our DFT code projects the states on free atoms' orbitals, made orthogonal by Löwdin's method, and our own script averages over energy, so counts and shares are approximate.", "A shell's centre is the mean energy of the middle 80% of its filled states, over all its element's atoms, and its marks are the means around their 10% and 90% points. Its count includes its share of the bonds, so a formally empty shell has one too.", "Energies are from the Fermi level, and states are counted down to −17 eV. A shell may have gaps between its marks, so its centre is a mean and needn't be a level. Weight in a distant band can pull a mark far out, and the centre too.", "Densities of states are of both spins, and are converged to about 5%, except beside narrow peaks and in dips. Those at the Fermi level are averaged over about 0.1 eV, so beside a steep edge they take in its tail.", "The rest of the states lies in shells that aren't named, such as most elements' outer s, or in no orbital, as between the atoms. Most metals' empty p shells aren't projected on, so their neighbours' counts and shares take in part of that weight."], "caution": "The crystal's structure or ground state is in some doubt; see the notes after the results.", "values": {"filled_shells": {"V 3d": {"electrons_per_atom": 4.2, "centre_eV": -2.13, "lower_mark_eV": -5.8, "upper_mark_eV": -0.5}, "Si 3p": {"electrons_per_atom": 2.8, "centre_eV": -4.81, "lower_mark_eV": -10.3, "upper_mark_eV": -1.7}}, "states_at_the_fermi_level_per_eV_per_atom": 0.52, "mean_states_per_eV_per_atom_in_ranges_from_the_fermi_level": {"−1.5 to 0 eV": 0.42, "−0.3 to 0 eV": 0.42, "0 to 0.3 eV": 0.52, "0 to 1.5 eV": 0.29}, "shares_at_the_fermi_level_percent": {"V 3d": 82, "Si 3p": 12, "the rest": 6}, "states_at_the_fermi_level_per_eV_per_atom_of_its_element": {"V 3d": 1.29, "Si 3p": 0.091}}, "structure": {"cell": {"a": 4.53, "c": 6.325}, "sites": [["V", "3c", 0.5, 0, 0], ["Si", "6i", 0.1626, 0.3252, 0]], "relaxed_in": "r²SCAN", "starting_structure": "a calculated one from the Materials Project"}, "ground_state": {"method": "r²SCAN", "program": "our DFT code", "energy_above_hull_meV_per_atom": 0, "magnetic_order": "ferromagnetic", "kind_of_order_is_decided_in_this_method": false}, "notes_on_the_results": {"notes": ["Within 1.5 eV of the Fermi level the density of states, per eV and atom and averaged over about 0.1 eV, is highest (0.76) at the upper end of that range. Within 1.5 eV of the Fermi level it is lowest (0.016) at +1.05 eV.", "The remaining notes are on the crystal's structure and ground state.", "The magnetic order is undecided, since the lowest states are too close to rank with confidence. DFT often gives a metal weak moments that the real one lacks, so this one's may not be real."]}, "run_times": {"this_property": ["Our DFT code, r²SCAN single point with density of states, 2 runs (9 atoms, 3,179-point k-mesh for the density of states, spin-polarised): 30 s (486 k-points) and 34 s (1,764 k-points) on 16 vCPUs (AMD EPYC)."]}}